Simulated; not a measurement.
{"formula": "SrPa(BO3)2", "space_group": "R-3", "property": "band gap", "method": {"name": "HSE06, without phonons or spin–orbit coupling", "program": "dft", "known_error": "We have no test on such magnets, and in our tests on four magnetic dioxides of actinides HSE06 missed the measured gap by 0.3 eV on average."}, "notes": ["Spin–orbit coupling, which is left out, splits a partly filled f shell, and may change this gap markedly.", "The remaining notes are on the crystal's structure and ground state.", "Few compounds of Pa have been made, so a missing competing phase is likelier than usual.", "A partly filled 5f shell has several states in r²SCAN, and a calculation can end in one that is up to 0.1 eV per atom above the lowest, with another gap and another ranking of the magnetic orders.", "r²SCAN puts the filled 5f levels of protactinium too high and the empty ones too low, so the real gap may be much wider than r²SCAN's, as it was by 1.5 to 2 eV in our tests of three dioxides.", "r²SCAN can choose the wrong magnetic order, or give one to a crystal that really has none."], "caution": "The crystal's structure or ground state is in some doubt; see the notes after the results.", "structure": {"cell": {"a": 5.167, "c": 17.614}, "sites": [["Sr", "3a", 0, 0, 0], ["Pa", "3b", 0, 0, 0.5], ["B", "6c", 0, 0, 0.2452], ["O", "18f", 0.0301, 0.2804, 0.2452]], "relaxed_in": "r²SCAN", "starting_structure": "a calculated one from the Alexandria database"}, "values": {"band_gap_eV": 3.02, "gap_type": "direct", "valence_top_at": "Γ", "conduction_bottom_at": "Γ", "least_direct_gap_eV": 3.02, "band_gap_with_spin_orbit_eV": null, "sizes_of_the_largest_moments_within_atomic_spheres_μB": {"Pa": 0.81}}, "ground_state": {"method": "r²SCAN", "program": "dft", "energy_above_hull_meV_per_atom": 59, "band_gap_eV": 1.1, "band_gap_with_spin_orbit_eV": 1.01, "magnetic_order": "ferromagnetic", "kind_of_order_is_decided_in_this_method": false}, "notes_on_the_results": {"notes": ["Both edges belong to the majority spin.", "HSE06 with spin–orbit coupling isn't set up here for magnets. The change that the coupling makes in r²SCAN would leave a gap of 2.93 eV, but what it does to this partly filled shell there needn't hold in HSE06.", "The remaining notes are on the crystal's structure and ground state.", "The ground state's moments on protactinium are the spins alone, without the orbital moments that spin–orbit coupling brings. The real moments on protactinium, and their order, may be quite different, or they may vanish.", "The magnetic order is undecided, since the lowest states are too close to rank with confidence.", "The gap depends on the order: in r²SCAN and on the same k-points, another state, with opposed spins and no net moment, has a gap that is 0.09 eV wider."]}, "run_times": {"this_property": ["HSE06 single point with band energies, 2 runs (10 atoms, 4×4×4 k-mesh, bands at 1 k-point, spin-polarised): 33 to 34 s each on 16 vCPUs (AMD EPYC).", "PBEsol+U single point, 2 runs (10 atoms, 25 k-points, spin-polarised): 6 to 10 s each on 4 vCPUs (Intel Xeon).", "PBEsol+U search for the lowest filling of the orbitals (10 atoms, 25 k-points, spin-polarised, light settings): 6 s on 4 vCPUs (Intel Xeon).", "Together these used 19 vCPU-minutes."]}}